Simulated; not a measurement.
{"film": "amorphous In–Ga–Zn oxide (In:Ga:Zn = 1:1:4)", "defect": "one H in an oxygen vacancy", "method": "Plane-wave PAW DFT in VASP 6.6.1, with the potentials In_d, Ga_d_GW, Zn, O and H, at 450 eV, in a periodic amorphous cell of about 72 metal atoms, made self-consistent at the one k-point (¼, ¼, ¼). Each run begins with a rough one in PBEsol, which in a charged cell gives a BRMIX warning, as it starts from neutral atoms. Every run is a single point at a structure that r²SCAN relaxed in our DFT code, in a cell that a learned potential had quenched. A defect's structure is a minimum from a search about one site. It needn't be the lowest there, nor its charge the stable one. The cell has one defect for about 100 O, and a uniform background cancels any charge. Its O are matched to the perfect film's by the least movement, which also names any vacant site, and a distance from the defect is from the nearest of that site and its H. r²SCAN and LAK are meta-GGAs, and HSE06 is a screened hybrid. A shift is a core electron's binding energy, as XPS sees it, less its element's mean in the perfect cell. An initial-state shift has no hole, and is that of the depth of r²SCAN's 1s level, for the metals too. A shift with the hole comes from the cost in total energy of taking an electron from one atom's O 1s, In 3d, Ga 2p or Zn 2p shell and out of the cell, while the valence electrons relax, without spin, and the atoms and the other core electrons are held. That cost less the 1s level's depth is set against its mean over eight O, or two atoms of that metal, drawn at random from the perfect cell, and the difference is added to the initial-state shift. A defect's cell is aligned with the perfect one on the levels of the half of the atoms that lie furthest from the defect. The atoms described are any hydroxyl's O, the nearest metal to any H on metal and, where electrons are trapped, the nearby metal or pair of metals whose spheres gain most s electrons in r²SCAN. Beside an H, those must also match the metals that hold the electrons in our DFT code. If that leaves no O or no metal, the most changed one is added, which is that within 4 Å whose 1s level the defect moves most, up or down. In, Ga and Zn count as bonded to O within 2.65, 2.35 and 2.5 Å, and to H within 2.45, 2.2 and 2.25, and H to O within 1.3. Sites with no such form, which can be most of them, give no value. Two sites that lead to one form count once, and a quantity is over those that have it in all its methods.", "film's_making": "The film is modelled by 6 cubic, periodic and stoichiometric cells of 156 atoms, with no surface and no hydrogen of their own. A learned potential cooled each from a melt, at 10 K/ps from 1,900 to 700 K, at no pressure. 2 more of this film's cells were dropped for beginning to crystallise. r²SCAN relaxed the cells to zero pressure, though a cube keeps a shear stress of about 1 GPa, and aged them: it put a vacancy (neutral, and +2) or a proton at each O, or a hydride beside each metal atom, relaxed, undid that and relaxed again, and kept any form that was over 0.04 eV lower with no O–O or metal–metal bond. A wider search can still find lower ones. A sputtered or ALD film isn't made so, and its structure may differ.", "known_errors": "An initial-state shift can have the wrong sign beside a defect: in our first 450 or so defects, r²SCAN's hole added 0.4 to 1.0 eV at a hydroxyl, and took 0.3 to 1.0 eV from a metal with trapped electrons, 0.2 ± 0.1 from a hydride's metal and 0.1 ± 0.2 from an O beside a vacancy. Beside a charged defect that was alone, with no free carriers, the shifts would be roughly 0.2 eV higher for each positive charge and lower for each negative one, which can be 100% of them, and that isn't added. The few drawn atoms leave the zero of the shifts with a hole unsure by about 0.04 eV, or 8% of a shift of 0.5 eV. In five defects' cells, a cutoff of 600 eV or four k-points moved r²SCAN's shifts by at most 0.01 eV, or 2% of their mean size. Between gases, such shifts were within about 5% of those of PySCF with all electrons, though each metal had only two or three gases. No larger cell was tried, and no second code has repeated a film.", "lab_check": "Against hydroxyls' measured O 1s shifts in eight crystalline hydroxides and oxyhydroxides, r²SCAN's were 14% (0.16 eV) off on average, mostly too small, which passes our bar of 25%. LAK's and HSE06's were 12% off. In amorphous InGaZnO₄, ZnGa₂O₄ and ZnAl₂O₄, seven separations of O 1s from a metal's line, less the same in that metal's own oxide, were 92% (0.23 eV) off in r²SCAN, which misses that bar, though the sources themselves scatter by 0.1 to 0.3 eV. The shifts of metal–metal bonds in GaSe and InSe had the right sign and were 33% too small, but are too few for a test. No shift at a vacancy or a hydride was checked.", "summary_of": "XPS shifts", "density_g/cm³": 5.7, "cells": 6, "the Ga 2p shift of a metal with a share of the trapped electrons at charge −1 (with two electrons trapped on metals), with the hole, in eV": {"values": 7, "how_many_of_those_are_of_a_form_that": {"is shallow in r²SCAN, and may ionise in a larger cell": 3, "lies over another that a wider search found at its site": 4, "is of a sort that in HSE06 is almost never as stable as charge +1, except in Ga-rich films with no In": 7, "leaves a lasting rearrangement of the film": 1}, "mean": {"r²SCAN": -0.52}, "standard_deviation": {"r²SCAN": 0.45, "LAK": 0.49, "HSE06": 0.51}, "most": {"r²SCAN": 0.06, "LAK": 0.08, "HSE06": 0.07}}, "the Ga 2p shift of the nearest metal to an H on metal at charge +1, with the hole, in eV": {"values": 8, "how_many_of_those_are_of_a_form_that": {"leaves a lasting rearrangement of the film": 2}, "mean": {"r²SCAN": 0.35, "LAK": 0.36, "HSE06": 0.38}, "standard_deviation": {"LAK": 0.19, "HSE06": 0.19}, "least": {"r²SCAN": 0.09, "LAK": 0.05, "HSE06": 0.11}, "most": {"r²SCAN": 0.61, "LAK": 0.63, "HSE06": 0.65}}, "the Ga 2p shift of the nearest metal to an H on metal at charge −1 (with two electrons trapped on metals), with the hole, in eV": {"values": 5, "how_many_of_those_are_of_a_form_that": {"is shallow in r²SCAN, and may ionise in a larger cell": 4, "lies over another that a wider search found at its site": 2, "is of a sort that in HSE06 is almost never as stable as charge +1, except in Ga-rich films with no In": 5, "leaves a lasting rearrangement of the film": 2}, "mean": {"r²SCAN": 0.05, "LAK": 0.03, "HSE06": 0.03}, "standard_deviation": {"r²SCAN": 0.22, "LAK": 0.22}, "most": {"r²SCAN": 0.25, "LAK": 0.23}}, "the In 3d shift of a metal with a share of the trapped electrons at charge −1 (with two electrons trapped on metals), with the hole, in eV": {"values": 15, "how_many_of_those_are_of_a_form_that": {"is shallow in r²SCAN, and may ionise in a larger cell": 9, "lies over another that a wider search found at its site": 6, "is of a sort that in HSE06 is almost never as stable as charge +1, except in Ga-rich films with no In": 15, "leaves a lasting rearrangement of the film": 4}, "mean": {"r²SCAN": -0.51}, "standard_deviation": {"r²SCAN": 0.27, "LAK": 0.28, "HSE06": 0.31}, "most": {"r²SCAN": -0.01, "LAK": -0.01, "HSE06": -0.02}, "mean_by_the_atom's_neighbours,_or_for_a_hydroxyl's_H_by_its_O's": {"3 O (5 values)": {"r²SCAN": -0.5, "LAK": -0.53, "HSE06": -0.52}}}, "the O 1s shift of the most changed O within 4 Å at charge +1, with the hole, in eV": {"values": 18, "how_many_of_those_are_of_a_form_that": {"leaves a lasting rearrangement of the film": 4}, "mean": {"r²SCAN": 0.28, "LAK": 0.29, "HSE06": 0.3}, "standard_deviation": {"r²SCAN": 0.42, "LAK": 0.43, "HSE06": 0.46}, "least": {"r²SCAN": -0.8, "LAK": -0.81, "HSE06": -0.86}, "most": {"r²SCAN": 0.91, "LAK": 0.92, "HSE06": 1.03}, "mean_by_the_atom's_neighbours,_or_for_a_hydroxyl's_H_by_its_O's": {"GaZn3 (4 values)": {"LAK": 0.25, "HSE06": 0.27}, "In2Zn2 (4 values)": {"r²SCAN": 0.56, "LAK": 0.58, "HSE06": 0.62}, "Zn4 (3 values)": {"r²SCAN": 0.22, "LAK": 0.21, "HSE06": 0.21}}}, "the O 1s shift of the most changed O within 4 Å at charge −1 (with two electrons trapped on metals), with the hole, in eV": {"values": 22, "how_many_of_those_are_of_a_form_that": {"is shallow in r²SCAN, and may ionise in a larger cell": 13, "lies over another that a wider search found at its site": 9, "is of a sort that in HSE06 is almost never as stable as charge +1, except in Ga-rich films with no In": 22, "leaves a lasting rearrangement of the film": 6}, "mean": {"r²SCAN": -0.38, "LAK": -0.41, "HSE06": -0.42}, "standard_deviation": {"LAK": 0.56, "HSE06": 0.56}, "least": {"r²SCAN": -1.39, "LAK": -1.47, "HSE06": -1.47}, "most": {"r²SCAN": 0.67, "LAK": 0.67, "HSE06": 0.68}, "mean_by_the_atom's_neighbours,_or_for_a_hydroxyl's_H_by_its_O's": {"InGaZn2 (3 values)": {"r²SCAN": -0.06, "LAK": -0.08, "HSE06": -0.09}, "InZn3 (4 values)": {"r²SCAN": -0.99, "LAK": -1.05, "HSE06": -1.04}}}, "the Zn 2p shift of a metal with a share of the trapped electrons at charge −1 (with two electrons trapped on metals), with the hole, in eV": {"values": 14, "how_many_of_those_are_of_a_form_that": {"is shallow in r²SCAN, and may ionise in a larger cell": 10, "lies over another that a wider search found at its site": 6, "is of a sort that in HSE06 is almost never as stable as charge +1, except in Ga-rich films with no In": 14, "leaves a lasting rearrangement of the film": 5}, "mean": {"r²SCAN": 0.02, "LAK": -0.02, "HSE06": -0.04}, "standard_deviation": {"r²SCAN": 0.19, "LAK": 0.2, "HSE06": 0.21}, "least": {"r²SCAN": -0.28, "LAK": -0.34, "HSE06": -0.42}, "most": {"r²SCAN": 0.37, "LAK": 0.37, "HSE06": 0.33}, "mean_by_the_atom's_neighbours,_or_for_a_hydroxyl's_H_by_its_O's": {"2 O (3 values)": {"LAK": 0.12, "HSE06": 0.1}, "3 O (9 values)": {"r²SCAN": -0.01, "LAK": -0.04, "HSE06": -0.07}}}, "the Zn 2p shift of the nearest metal to an H on metal at charge +1, with the hole, in eV": {"values": 9, "how_many_of_those_are_of_a_form_that": {"leaves a lasting rearrangement of the film": 2}, "mean": {"r²SCAN": 0.46, "LAK": 0.44, "HSE06": 0.48}, "standard_deviation": {"r²SCAN": 0.27, "LAK": 0.29, "HSE06": 0.3}, "least": {"LAK": 0.09}, "most": {"LAK": 0.95, "HSE06": 1.04}}, "the Zn 2p shift of the nearest metal to an H on metal at charge −1 (with two electrons trapped on metals), with the hole, in eV": {"values": 16, "how_many_of_those_are_of_a_form_that": {"is shallow in r²SCAN, and may ionise in a larger cell": 9, "lies over another that a wider search found at its site": 7, "is of a sort that in HSE06 is almost never as stable as charge +1, except in Ga-rich films with no In": 16, "leaves a lasting rearrangement of the film": 4}, "standard_deviation": {"LAK": 0.28, "HSE06": 0.28}, "most": {"r²SCAN": 0.61, "LAK": 0.62, "HSE06": 0.6}, "mean_by_the_atom's_neighbours,_or_for_a_hydroxyl's_H_by_its_O's": {"2 O and 1 H (3 values)": {"r²SCAN": 0.36, "LAK": 0.3, "HSE06": 0.35}, "3 O and 1 H (12 values)": {"r²SCAN": 0.12, "LAK": 0.07, "HSE06": 0.09}}}, "the change from the perfect film in the mean initial-state shift of the O within 4 Å of the defect at charge +1, in eV": {"values": 18, "how_many_of_those_are_of_a_form_that": {"leaves a lasting rearrangement of the film": 4}, "mean": {"r²SCAN": 0.12}, "least": {"r²SCAN": -0.3}, "most": {"r²SCAN": 0.34}}, "the change from the perfect film in the mean initial-state shift of the O within 4 Å of the defect at charge −1 (with two electrons trapped on metals), in eV": {"values": 22, "how_many_of_those_are_of_a_form_that": {"is shallow in r²SCAN, and may ionise in a larger cell": 13, "lies over another that a wider search found at its site": 9, "is of a sort that in HSE06 is almost never as stable as charge +1, except in Ga-rich films with no In": 22, "leaves a lasting rearrangement of the film": 6}, "mean": {"r²SCAN": -0.08}, "standard_deviation": {"r²SCAN": 0.07}}, "the change from the perfect film in the number of the cell's O with an initial-state shift of over +0.8 eV at charge +1": {"values": 18, "how_many_of_those_are_of_a_form_that": {"leaves a lasting rearrangement of the film": 4}, "mean": {"r²SCAN": 0.39}, "standard_deviation": {"r²SCAN": 1.14}, "least": {"r²SCAN": -1.0}, "most": {"r²SCAN": 3.0}}, "the change from the perfect film in the number of the cell's O with an initial-state shift of over +0.8 eV at charge −1 (with two electrons trapped on metals)": {"values": 22, "how_many_of_those_are_of_a_form_that": {"is shallow in r²SCAN, and may ionise in a larger cell": 13, "lies over another that a wider search found at its site": 9, "is of a sort that in HSE06 is almost never as stable as charge +1, except in Ga-rich films with no In": 22, "leaves a lasting rearrangement of the film": 6}, "standard_deviation": {"r²SCAN": 0.77}, "least": {"r²SCAN": -2.0}, "most": {"r²SCAN": 1.0}}}